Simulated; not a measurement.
{"formula": "CaBi2NiO6", "space_group": "P2_1/c", "property": "relaxed structure and formation energy", "method": {"name": "r²SCAN+U (U = 2.4 eV on Ni)", "program": "dft", "known_error": "On oxides and halides with a U in our tests, it missed measured formation enthalpies by 0.03 eV per atom and volumes by 1% on average. Its competing phases and elements may have used any of our builds. Put on one zero, their energies agreed within 0.13 meV per atom in nine of ten, but about one magnetic run in fifty ended in another state."}, "notes": ["DFT took every step of the relaxation. No distortion of lower symmetry was looked for, except any that an order of spins or orbitals brings, so the crystal may be unstable against one.", "The values with spin–orbit coupling rest on a further run, with no atom moved. All the others leave it out. In our tests on four compounds of Pb, formation energies lay 0.12 eV per atom below measured enthalpies on average without the coupling, and 0.03 below with it.", "The hull is built from a list of measured and predicted phases of these elements, in the same method. Most of those were relaxed by a learned potential and then loosely by DFT, which in a few left the potential's cell as it was.", "The energies of the metals with a U, and of O₂, F₂ and Cl₂, each have a shift that is fitted to measured formation enthalpies.", "A label such as O1 counts that element's sites, in the structure's order.", "The formation energy is relative to fcc Ca, rhombohedral Bi, Ni's fitted energy and O₂'s fitted energy.", "Our list of phases has no other structure of this formula, so none was compared.", "In a compound of low-spin Fe, Co or Ni without moments, the gap in r²SCAN+U can be too wide as well as too narrow."], "values": {"formation_energy_eV_per_atom": -1.559, "energy_above_hull_meV_per_atom": 106, "band_gap_eV": 1.1, "gap_is_direct": false, "least_direct_gap_eV": 1.19, "density_g_per_cm3": 7.83, "volume_Å3_per_atom": 13.0, "magnetic_order": "none", "formation_energy_with_spin_orbit_eV_per_atom": -1.47, "band_gap_with_spin_orbit_eV": 1.06, "least_direct_gap_with_spin_orbit_eV": 1.15, "dimensions_of_bonding": 3, "is_polar": false, "nearest_neighbours_Å": {"Ni–O": 1.88, "Bi–O": 2.26, "Ca–O": 2.31}, "neighbours": {"Ca": "6 O (2 at 2.31 and 4 at 2.34 Å) [CaO₆ octahedron, angles 74 to 106°]", "Bi": "6 O (5 at 2.26 to 2.39 and 1 at 2.74 Å) [2 more O at 3.11 to 3.14 Å]", "Ni": "6 O (2 at 1.88, 2 at 1.89 and 2 at 1.90 Å) [NiO₆ octahedron]", "O1": "1 Ni at 1.88 Å, 2 Bi at 2.27 and 2.36 Å and 1 Ca at 2.34 Å", "O2": "1 Ni at 1.90 Å, 2 Bi at 2.26 and 2.74 Å and 1 Ca at 2.34 Å", "O3": "1 Ni at 1.89 Å, 1 Ca at 2.31 Å and 2 Bi at 2.36 and 2.39 Å"}, "shortest_distances_of_other_pairs_Å": {"Bi–Ni": 3.14, "Ca–Bi": 3.19, "Bi–Bi": 3.64}, "lowest_mixture_of_other_formulas": [{"formula": "Bi4O7", "space_group": "P-1", "share_of_atoms": 0.275, "formation_energy_eV_per_atom": -1.291, "structure_is_from": "the Materials Project"}, {"formula": "Ca2Bi2O7", "space_group": "Imma", "share_of_atoms": 0.275, "formation_energy_eV_per_atom": -1.955, "structure_is_by_analogy": true}, {"formula": "CaBiO3", "space_group": "R3", "share_of_atoms": 0.25, "formation_energy_eV_per_atom": -2.104, "structure_is_from": "OQMD"}, {"formula": "NiO", "space_group": "Fm-3m", "share_of_atoms": 0.2, "formation_energy_eV_per_atom": -1.234, "structure_is_from": "the Materials Project"}], "energy_above_that_mixture_meV_per_atom": 106, "lower_form_from_a_second_start": {"space_group": "P2_1/c", "cell": {"a": 5.449, "b": 5.953, "c": 9.749, "beta": 123.25}, "sites": [["Ca", "2a", 0, 0, 0], ["Bi", "4e", 0.2078, 0.0446, 0.7178], ["Ni", "2d", 0.5, 0, 0.5], ["O", "4e", 0.1452, 0.1582, 0.4696], ["O", "4e", 0.2101, 0.7208, 0.3868], ["O", "4e", 0.4205, 0.1018, 0.274]]}}, "structure": {"cell": {"a": 5.279, "b": 6.143, "c": 9.618, "beta": 123.52}, "sites": [["Ca", "2a", 0, 0, 0], ["Bi", "4e", 0.2081, 0.0677, 0.7208], ["Ni", "2d", 0.5, 0, 0.5], ["O", "4e", 0.1804, 0.16, 0.4842], ["O", "4e", 0.2409, 0.7535, 0.428], ["O", "4e", 0.3653, 0.0644, 0.2777]], "relaxed_in": "r²SCAN+U (U = 2.4 eV on Ni)", "before_relaxation": {"source": "a calculated one from the Open Quantum Materials Database", "space_group": "P2_1/c", "cell": {"a": 5.286, "b": 5.981, "c": 9.447, "beta": 123.35}, "sites": [["Ca", "2a", 0, 0, 0], ["Bi", "4e", 0.2181, 0.0596, 0.733], ["Ni", "2d", 0.5, 0, 0.5], ["O", "4e", 0.1686, 0.161, 0.4719], ["O", "4e", 0.2629, 0.7349, 0.4307], ["O", "4e", 0.3805, 0.0558, 0.276]]}}, "notes_on_the_results": {"notes": ["Through its 6 O, Ca shares faces with 2 Bi, and corners with 6 Bi and 6 Ni. Through its 6 O, Bi shares a face with 1 Ca, edges with 1 Bi and 2 Ni, and corners with 3 Ca, 4 Bi (Bi–O–Bi 105 to 122°) and 2 Ni. Through its 6 O, Ni shares edges with 4 Bi, and corners with 6 Ca and 4 Bi.", "Started from a learned potential's guess instead, DFT relaxes the crystal into another form, with space group P2_1/c and 13.22 Å³ per atom, which is 4 meV per atom lower. That form is antiferromagnetic, with moments of up to 1.67 μB within atomic spheres.", "Neighbours in that form: Ca has 6 O (2 at 2.26, 2 at 2.38 and 2 at 2.46 Å) [CaO₆ octahedron, angles 75 to 105°]. Bi has 6 O at 2.15 to 2.37 Å. Ni has 6 O (2 at 2.02, 2 at 2.09 and 2 at 2.14 Å) [NiO₆ octahedron, angles 85 to 95°]. O1 has 1 Ni at 2.02 Å, 2 Bi at 2.15 and 2.35 Å and 1 Ca at 2.26 Å. O2 has 1 Ni at 2.14 Å, 2 Bi at 2.28 and 2.37 Å and 1 Ca at 2.38 Å. O3 has 1 Ni at 2.09 Å, 2 Bi at 2.17 and 2.32 Å and 1 Ca at 2.46 Å. The shortest Bi–Ni distance is 3.24 Å, Ca–Bi 3.24 Å and Bi–Bi 3.59 Å.", "The other values and the later notes are of the crystal, and not of that form.", "No moments survive from a start with parallel spins.", "Occupations of the d shells' natural orbitals, out of 1 for each spin, with U = 2.4 eV on Ni: Ni, 1.00 × 3, 0.54, 0.51 in both spins.", "The band gap is indirect, from a point near k = (0.2, 0.33, −0.16) to Γ. The least direct gap lies at Γ. Here k is in the reciprocal axes of the conventional cell."]}, "run_times": {"relaxation_and_ground_state": ["The learned potential PET-OMat, first guess at the structure, which DFT may not use (20 atoms): 8 s on 4 vCPUs (Intel Xeon).", "r²SCAN+U single point, 8 runs (20 atoms): from 9 s (24 k-points) to 38 s (36 k-points, spin-polarised) on 4 vCPUs (AMD EPYC), summing to 3.1 min.", "r²SCAN+U single point, 13 runs: from 13 s (20 atoms, 96 k-points, spin-polarised, light settings) to 65 s (20 atoms, 336 k-points, spin-polarised) on 16 vCPUs, summing to 5.9 min.", "r²SCAN+U search for the lowest filling of the orbitals, 2 runs (20 atoms, 12 k-points, spin-polarised, light settings): 22 to 46 s each on 4 vCPUs (AMD EPYC).", "r²SCAN+U relaxation, 4 runs (20 atoms): from 12 s (36 k-points, 5 steps) to 63 s (150 k-points, spin-polarised, 6 steps) on 16 vCPUs (AMD EPYC), summing to 2.5 min.", "r²SCAN+U relaxation (20 atoms, 24 k-points, 7 steps): 27 s on 4 vCPUs (AMD EPYC).", "r²SCAN+U single point with band energies, 3 runs (20 atoms, 144 k-points): from 14 s (bands at 15 k-points) to 21 s (bands at 97 k-points) on 16 vCPUs (AMD EPYC), summing to 52 s.", "r²SCAN+U+SOC single point with band energies (20 atoms, 24 k-points, bands at 13 k-points): 15 s on 16 vCPUs (AMD EPYC).", "Together these used 2.8 vCPU-hours."]}}